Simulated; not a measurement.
{"property": "core-level binding energies and their shifts (XPS)", "surface": "bare tetragonal SrTiO₃(001), TiO₂-ended", "species": "The face's own top atoms, with nothing added.", "structure_from": "r²SCAN+rVV10 in our DFT code relaxed it.", "series": ["Core levels of bare TiO₂ and SrTiO₃, changing the form and face"], "slab": "The slab was cut from the bulk crystal, with 5 planes, of which the lowest 2 are held. Its back is bare and relaxed. Here its cell has 24 Ti, 64 O and 16 Sr in all, on 1.21 nm². This slab is the plain cut of the crystal's low-temperature form, and leaves out any reconstruction of the real face.", "definition": "A binding energy is the energy that takes one electron out of that atom's core shell, with the other electrons relaxed and the nuclei held, as in the main line of an X-ray photoelectron spectrum (XPS). It counts from the clean face's vacuum level, with the substrate's own lines held where they are on the clean face, as spectra are aligned in practice. A measured spectrum counts from the sample's Fermi level, and so lies several eV lower, so it's the distances between the lines here, the substrate's included, that compare with one. A shift is this line less the other, so that a positive one is a higher binding energy. Its initial-state part is the change in the depth of the shell's Kohn–Sham level without a hole, and its final-state part is the rest, which is negative where the hole is better screened. Satellites, multiplets and vibrations are left out.", "method": "Plane-wave PAW DFT in VASP 6.6.1, in r²SCAN, HSE06 and PBEsol, all on that one structure, with a cutoff of 450 eV, real-space projectors, Gaussian smearing of 0.05 eV, a shifted 2×2 mesh, and the Coulomb kernel cut off across the vacuum. The PAW files are Ti_sv, O and Sr_sv. Each energy is the difference of two self-consistent total energies, with and without the hole (ΔSCF). The hole is spherical and has no spin, and the rest of the core is frozen. The runs have no spin. The electron leaves the slab. Our own classical correction turns the thin slab, with a hole in every cell, into a thick solid with one hole. It treats the hole as a charge in a layered dielectric (after Komsa and Pasquarello, Phys. Rev. Lett. 110, 095505, 2013), whose permittivity is the slab's own answer to a field in r²SCAN. With a hole the bands' fillings are held, with few or no empty bands, so VASP's warnings of too few bands and of their order are expected. The energy is minimised until a step gains under 3 meV, or for at most 16 steps (twice, if those still gain over 30), in PBEsol from the ground state's orbitals, and then in each other functional from the last one's. That aims at the state which grows out of the ground state, though where the hole pulls an empty level down, electrons can drift into it. HSE06 took one point of that mesh, plus r²SCAN's change from there to the whole mesh. Charges are Bader's, from critic2, and count the hole's own. They're only a rough guide to a shift, since a hole makes its atom's basin swell, and the border between two atoms of one element moves easily. A bond here is a distance within about 0.4 Å of the sum of two covalent radii.", "scale": "The calculation gives only differences, so each functional is made to match one measured line of each element, which no shift depends on: O 1s at 539.9 eV in H2O gas (as given by Ozaki et al., 2016); Ti 2p3/2 at 453.8 eV from the Fermi level in titanium (as given by the X-Ray Data Booklet), with HSE06 made to match r²SCAN on TiCl4 gas instead; Sr 3d5/2 at 134.2 eV from the Fermi level in strontium (as given by the X-Ray Data Booklet), with HSE06 made to match r²SCAN on SrCp2 gas instead. ", "known_errors": "Our lab check was on OH, water and small molecules on oxides, half of them on TiO₂. r²SCAN missed 14 measured shifts between two lines of one element in one sample by 0.30 eV on average, or 11% of their mean size (HSE06 by 0.31 eV and PBEsol by 0.29 eV), and by 1.1 at most, and had the right sign in 14 of the 14 of 0.2 eV or more. It missed 4 distances between lines of unlike elements by 0.34 eV on average, or 0.16% (HSE06 by 0.26 eV and PBEsol by 0.53 eV), and by 0.5 at most. That met our own marks. It had no case like this one, with such a species on this sort of substrate, so these values' errors may be larger. A transition metal's own line in a compound is less sure: r²SCAN missed 6 measured shifts of Ti, Cr, Fe and Co between gases by 0.45 eV on average, or 18% (HSE06 by 0.30 eV). The scale of Ti and Sr is set in a metallic crystal, and carries over to other materials less well. On such scales r²SCAN's binding energies of gases were off from measurements by -0.1 to +0.1 eV for Sn, -1.2 to -0.3 eV for Ti, -1.1 to -0.3 eV for Cr, +0.3 to +0.4 eV for Fe and +0.2 to +0.9 eV for Co (at most 0.3%), and no other element was tested. A distance between such a line and another element's has that error too, and shifts between like compounds should be surer. On the molecules by which we chose the PAW files, r²SCAN's shifts differed on average from those of all-electron PySCF, whose whole core relaxes, by 0.03 eV for O (2%; 8 molecules; 0.05 eV in the final-state part alone), 0.09 eV for Ti (3%; 3 molecules; 0.10 eV in the final-state part alone) and 0.07 eV for Sr (7%; 3 molecules; 0.01 eV in the final-state part alone). In tests on a few insulators and semiconductors, a line moved by 0.03 eV on average and 0.16 at most with the holes twice as far apart, at the same coverage (21 holes, in PBEsol); by 0.03 eV on average and 0.10 at most with a thicker slab (9 holes, in PBEsol); by 0.01 eV on average and 0.08 at most with a finer k-mesh (15 holes, in PBEsol); by 0.03 eV on average and 0.13 at most with a cutoff of 600 eV and exact projectors (9 holes, in r²SCAN). Between our thin slabs of one compound, the distance of the substrate's own lines from each other varies by up to about 0.4 eV (0.7 in SrTiO₃). A line also depends on its structure: bonds 0.02 Å shorter moved one molecule's Hf 4f by 0.22 eV.", "substrate": {"about": "Its own lines are of a hole on one atom near the clean slab's middle, which is only 4 Å under its outermost atoms, moved by their initial-state shifts to the mean of that element's atoms there.", "binding_energy_eV": {"Sr 3d5/2": {"r²SCAN": 137.58, "HSE06": 137.6, "PBEsol": 137.55}, "Ti 2p3/2": {"r²SCAN": 462.1, "HSE06": 462.35, "PBEsol": 461.77}, "O 1s": {"r²SCAN": 534.15, "HSE06": 534.1, "PBEsol": 534.33}}, "electronic_permittivity_in_the_slab's_middle_in_r²SCAN": 5.1}, "lines": [{"line": "O 1s", "atom": "O1", "which_is": "O bonded to 2 Ti and 2 Sr", "atoms_like_it_with_itself": 16, "bond_lengths_ang": {"Ti": [1.86, 2.04], "Sr": [2.63, 2.72]}, "height_over_the_clean_face's_outermost_heavy_atom_ang": 0.0, "binding_energy_eV": {"r²SCAN": 533.84, "HSE06": 533.81, "PBEsol": 534.04}, "shifts": [{"from": "the substrate's own line", "eV": {"r²SCAN": -0.31, "HSE06": -0.29, "PBEsol": -0.29}, "initial-state_part_in_r²SCAN_eV": -0.41, "final-state_part_in_r²SCAN_eV": 0.1}], "in_r²SCAN": {"bader_charge_without_and_with_the_hole_e": [-1.24, -0.78], "correction_for_the_hole's_images_already_included_eV": 2.33}}, {"line": "Ti 2p3/2", "atom": "Ti2", "which_is": "Ti bonded to 5 O", "atoms_like_it_with_itself": 8, "bond_lengths_ang": {"O": [1.85, 1.85, 1.86, 2.04, 2.05]}, "height_over_the_clean_face's_outermost_heavy_atom_ang": -0.1, "binding_energy_eV": {"r²SCAN": 461.84, "HSE06": 462.04, "PBEsol": 461.52}, "shifts": [{"from": "the substrate's own line", "eV": {"r²SCAN": -0.26, "HSE06": -0.31, "PBEsol": -0.25}, "initial-state_part_in_r²SCAN_eV": -0.37, "final-state_part_in_r²SCAN_eV": 0.11}], "in_r²SCAN": {"bader_charge_without_and_with_the_hole_e": [2.25, 2.05], "correction_for_the_hole's_images_already_included_eV": 2.28}}, {"line": "Sr 3d5/2", "atom": "Sr3", "which_is": "Sr bonded to 12 O", "atoms_like_it_with_itself": 8, "bond_lengths_ang": {"O": "2.63 to 2.96"}, "height_over_the_clean_face's_outermost_heavy_atom_ang": -1.8, "binding_energy_eV": {"r²SCAN": 137.71, "HSE06": 137.73, "PBEsol": 137.67}, "why_no_shift": "In this thin slab it's one of the atoms that set the substrate's own line.", "in_r²SCAN": {"bader_charge_without_and_with_the_hole_e": [1.62, 2.23], "correction_for_the_hole's_images_already_included_eV": 2.22}}, {"line": "O 1s", "atom": "O4", "which_is": "O bonded to 2 Ti and 4 Sr", "atoms_like_it_with_itself": 8, "bond_lengths_ang": {"Ti": [1.85, 1.96], "Sr": [2.72, 2.73, 2.78, 2.79]}, "height_over_the_clean_face's_outermost_heavy_atom_ang": -1.9, "binding_energy_eV": {"r²SCAN": 534.76, "HSE06": 534.72, "PBEsol": 534.93}, "shifts": [{"from": "the substrate's own line", "eV": {"r²SCAN": 0.61, "HSE06": 0.62, "PBEsol": 0.6}, "initial-state_part_in_r²SCAN_eV": 0.45, "final-state_part_in_r²SCAN_eV": 0.16}], "in_r²SCAN": {"bader_charge_without_and_with_the_hole_e": [-1.27, -0.8], "correction_for_the_hole's_images_already_included_eV": 2.21}}], "agreement_of_the_functionals": {"shifts_whose_sign_they_agree_on": 3, "shifts_whose_sign_they_disagree_on": 0, "their_mean_span": "0.04 eV, or 9% of the shifts' mean size"}, "structure": {"about": "In Å, with z along the outward normal. The atoms with lines are numbered, and the slab's nearest atoms follow.", "cell_ang": [[11.005, 0.0, 0.0], [0.0, 11.005, 0.0], [0.0, 0.0, 18.0]], "atoms": ["O1 0.00 0.00 0.00", "Ti2 -4.25 -1.37 -0.09", "Sr3 -4.20 1.37 -1.83", "O4 -1.41 1.39 -1.94", "O -4.16 -1.34 -1.93", "Ti -1.50 1.38 -0.09", "O -5.48 -2.75 -0.01", "Ti 1.25 -1.37 -0.09", "O -5.50 0.00 0.00", "Ti -1.42 1.31 -3.89", "O -2.74 -2.74 -0.01", "O -2.75 0.02 0.00", "Sr 1.31 1.37 -1.83", "O -5.48 2.76 -0.01", "O -5.42 0.17 -3.89", "O 1.35 -1.34 -1.93", "O -2.74 2.77 -0.01", "Sr -1.45 -1.39 -1.83", "O -6.92 1.39 -1.94", "Sr -1.45 4.12 -1.83", "O -2.92 2.68 -3.89", "O 0.08 0.17 -3.89", "O 2.75 0.02 0.00", "O 0.02 -2.75 -0.01", "O -2.67 -0.08 -3.90", "O 0.02 2.76 -0.01", "O -0.17 2.92 -3.88", "O -4.16 4.16 -1.93"]}, "run_times": ["the ground state of a slab in VASP, in PBEsol and then r²SCAN, with its answer to a field (104 atoms): 974 s on 16 vCPUs (AMD EPYC).", "the ground state of a slab in VASP, in PBEsol and then r²SCAN and then HSE06 (104 atoms): 4,420 s on 16 vCPUs (AMD EPYC).", "a core hole of a slab in VASP, in PBEsol and then r²SCAN, 7 runs (104 atoms): 370 to 1,031 s each on 16 vCPUs (AMD EPYC).", "a core hole of a slab in VASP, in PBEsol and then r²SCAN and then HSE06, 7 runs (104 atoms): 1,142 to 2,207 s each on 16 vCPUs (AMD EPYC, Intel Xeon)."]}